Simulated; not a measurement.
{"formula": "ZrTaW4", "space_group": "F-43m", "property": "electric field gradients and quadrupole couplings", "method": {"name": "r²SCAN", "program": "dft", "known_error": "In our tests on 74 crystals, 83 quadrupole couplings of various elements lay typically 10% from the measured ones, and within 25% four times in five, though small ones can be far off."}, "notes": ["The gradients are for atoms at rest. Vzz is the tensor's principal value of largest size.", "Spin–orbit coupling is left out, which can move the gradients at and beside Ta and W. In our tests it moved some heavy elements' by next to nothing, and Bi's in Bi₂Se₃ by over half.", "We haven't compared a gradient at W with measurement, so the known error doesn't cover it."], "values": {"sites": {"Zr": {"Vzz_1e21_V_per_m2": 0.0}, "Ta": {"Vzz_1e21_V_per_m2": 0.0}, "W": {"Vzz_1e21_V_per_m2": -17.3, "asymmetry": 0.0, "Vzz_axis": "along ⟨111⟩"}}}, "structure": {"cell": {"a": 7.539}, "sites": [["Zr", "4a", 0, 0, 0], ["Ta", "4c", 0.25, 0.25, 0.25], ["W", "16e", 0.6249, 0.6249, 0.6249]], "relaxed_in": "r²SCAN", "starting_structure": "a calculated one from the Alexandria database"}, "ground_state": {"method": "r²SCAN", "program": "dft", "energy_above_hull_meV_per_atom": 78, "magnetic_order": "none"}, "notes_on_the_results": {"notes": ["Among the atoms of W, Vzz lies along 4 different directions.", "By Löwdin's projections, W's d orbitals hold 5.07 electrons, and dxy + dx²−y² − (dxz + dyz)/2 − dz² is −0.07, with z along the axis of Vzz. These counts move charge from anions to cations, so they compare only between sites with like neighbours, and to about 0.03 electron. A positive imbalance makes Vzz more positive, but uneven p orbitals, which aren't counted, often outweigh it."]}, "run_times": {"this_property": ["r²SCAN single point with electric field gradients, 2 runs (6 atoms): 12 s (12×12×12 k-mesh) and 37 s (16×16×16 k-mesh) on 4 vCPUs.", "r²SCAN single point (6 atoms, 1,024 k-points): 8 s on 4 vCPUs (AMD EPYC).", "Together these used 3.8 vCPU-minutes."]}}